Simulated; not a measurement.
{"series": "ZrO2 with 2n Fe on cation sites and n anion vacancies, in a cell of 32 formula units, stress-free", "what_changes": "the number n", "about": "These values are gathered from the members' own records, and the series may have further members that aren't given here. A pair of members is compared in the methods that have both. The methods disagree on it if two put it in opposite orders, each by more than any stated margin, and it's otherwise too close to tell if one is within that margin. Signs are counted likewise. A percentage is null where the mean size is within the margin. Agreement between methods doesn't show that they're right.", "quantities": [{"quantity": "the monoclinic (P2₁/c) phase's energy over the polar phase's, in meV per formula unit", "methods_and_checks": ["DFT, from structures that the learned potential PET-MAD proposed. Each semilocal functional has its own relaxations, and any other method is a single point on those of r²SCAN+rVV10. The nearest checks against measurements follow, for r²SCAN+rVV10. The tetragonal phase's energy over the monoclinic's at 0 K, against the heats of that change in hot HfO2 and ZrO2: 28% too high on 2 values (mark 30%); the change is 98% off. This missed our marks. Whether the dopants with which one lab found a high remanent polarisation (Y, La, Sr, Ba, Nd, Sm and Er) favour polar over monoclinic HfO2, at 6.25%, more than those with a low one (Al, Ga, In, Mg, Co and Ni): 42 of 42 pairs go the right way. This met our marks. The order within either group wasn't tested. Which way HfO2's phases move with more Y, Sr, Ba, Mg or Ce, against experiment: 5 of 6 go the right way. This met our marks. The wrong one is Mg's."], "members": [{"member": "n = 0 (Zr32O64)", "r²SCAN+rVV10": -34.2, "r²SCAN": -50.4, "PBEsol": -52.7, "LDA": -39.5, "HSE06": -62.7, "RPA@r²SCAN": -39.3}, {"member": "n = 1 (Zr30Fe2O63)", "r²SCAN+rVV10": -36.8, "r²SCAN": -52.9, "PBEsol": -54.1, "LDA": -40.4, "HSE06": -65.8}, {"member": "n = 2 (Zr28Fe4O62)", "r²SCAN": -36.1, "PBEsol": -40.3, "LDA": -30.7, "HSE06": -44.4}, {"member": "n = 3 (Zr26Fe6O61)", "note": "Its own record lists a doubt. In the monoclinic phase the DFT code warned of lower_energy_magnetic_state.", "r²SCAN": -66.9, "PBEsol": -66.4, "LDA": -54.4, "HSE06": -82.3}]}, {"quantity": "the tetragonal (P4₂/nmc) phase's energy over the polar phase's, in meV per formula unit", "methods_and_checks": ["DFT, from structures that the learned potential PET-MAD proposed. Each semilocal functional has its own relaxations, and any other method is a single point on those of r²SCAN+rVV10. The nearest checks against measurements follow, for r²SCAN+rVV10. The tetragonal phase's energy over the monoclinic's at 0 K, against the heats of that change in hot HfO2 and ZrO2: 28% too high on 2 values (mark 30%); the change is 98% off. This missed our marks. Whether the dopants with which one lab found a high remanent polarisation (Y, La, Sr, Ba, Nd, Sm and Er) favour polar over monoclinic HfO2, at 6.25%, more than those with a low one (Al, Ga, In, Mg, Co and Ni): 42 of 42 pairs go the right way. This met our marks. The order within either group wasn't tested. Which way HfO2's phases move with more Y, Sr, Ba, Mg or Ce, against experiment: 5 of 6 go the right way. This met our marks. The wrong one is Mg's."], "members": [{"member": "n = 0 (Zr32O64)", "r²SCAN+rVV10": 26.8, "r²SCAN": 30.4, "PBEsol": 26.0, "LDA": 10.1, "HSE06": 31.7, "RPA@r²SCAN": 24.3}, {"member": "n = 1 (Zr30Fe2O63)", "r²SCAN+rVV10": 5.9, "r²SCAN": 9.3, "PBEsol": 4.5, "LDA": -10.7, "HSE06": 11.0}, {"member": "n = 2 (Zr28Fe4O62)", "note": "Its own record lists a doubt. The cell that is listed as tetragonal is so only on average. It has distorted with the cell's own period, and only 43% of the Hf and Zr that could have eight bonds keep them. An undistorted tetragonal phase would lie higher.", "r²SCAN": -22.3, "PBEsol": -28.8, "LDA": -40.1, "HSE06": -18.7}, {"member": "n = 3 (Zr26Fe6O61)", "note": "Its own record lists a doubt. The cell that is listed as tetragonal is so only on average. It has distorted with the cell's own period, and only 62% of the Hf and Zr that could have eight bonds keep them. An undistorted tetragonal phase would lie higher. In the tetragonal phase the DFT code warned of lower_energy_magnetic_state.", "r²SCAN": -31.1, "PBEsol": -35.5, "LDA": -46.9, "HSE06": -28.3}]}, {"quantity": "the polar phase's gap, in eV", "methods_and_checks": ["DFT, from structures that the learned potential PET-MAD proposed. Each semilocal functional has its own relaxations, and any other method is a single point on those of r²SCAN+rVV10. The gap counts a defect's level. The nearest checks against measurements follow. The HSE06 gap, against a film of Hf0.5Zr0.5O2: 6% too high on 1 value (mark 10%). This met our marks."], "members": [{"member": "n = 0 (Zr32O64)", "r²SCAN+rVV10": 4.4, "r²SCAN": 4.4, "PBEsol": 3.87, "LDA": 3.9, "HSE06": 5.52, "G₀W₀@r²SCAN": 5.76}, {"member": "n = 1 (Zr30Fe2O63)", "r²SCAN+rVV10": 2.18, "r²SCAN": 2.19, "PBEsol": 1.17, "LDA": 0.91, "HSE06": 3.99}, {"member": "n = 2 (Zr28Fe4O62)", "r²SCAN+rVV10": 1.67, "r²SCAN": 1.7, "PBEsol": 0.61, "LDA": 0.3, "HSE06": 3.6}, {"member": "n = 3 (Zr26Fe6O61)", "r²SCAN+rVV10": 1.48, "r²SCAN": 1.46, "PBEsol": 0.48, "LDA": 0.23, "HSE06": 3.35}], "agreement": {"margin": 0.03, "all methods": {"on_each_member's_sign": {"agree": 4, "disagree": 0}, "on_each_pair's_order": {"agree": 6, "disagree": 0}}, "r²SCAN against r²SCAN+rVV10": {"on_each_member's_sign": {"agree": 4, "disagree": 0}, "on_each_pair's_order": {"agree": 6, "disagree": 0}, "mean_difference": 0.005, "mean_absolute_difference_as_percent_of_the_mean_size": 0.6, "mean_absolute_difference_in_changes_between_members_as_percent_of_their_mean_size": 1.7}, "PBEsol against r²SCAN+rVV10": {"on_each_member's_sign": {"agree": 4, "disagree": 0}, "on_each_pair's_order": {"agree": 6, "disagree": 0}, "mean_difference": -0.9, "mean_absolute_difference_as_percent_of_the_mean_size": 37.0, "mean_absolute_difference_in_changes_between_members_as_percent_of_their_mean_size": 17.3}, "LDA against r²SCAN+rVV10": {"on_each_member's_sign": {"agree": 4, "disagree": 0}, "on_each_pair's_order": {"agree": 6, "disagree": 0}, "mean_difference": -1.1, "mean_absolute_difference_as_percent_of_the_mean_size": 45.1, "mean_absolute_difference_in_changes_between_members_as_percent_of_their_mean_size": 28.4}, "HSE06 against r²SCAN+rVV10": {"on_each_member's_sign": {"agree": 4, "disagree": 0}, "on_each_pair's_order": {"agree": 6, "disagree": 0}, "mean_difference": 1.68, "mean_absolute_difference_as_percent_of_the_mean_size": 69.2, "mean_absolute_difference_in_changes_between_members_as_percent_of_their_mean_size": 26.9}}}, {"quantity": "the barrier to uniform reversal by the tetragonal structure, in meV per formula unit", "methods_and_checks": ["DFT, from structures that the learned potential PET-MAD proposed. Each semilocal functional has its own relaxations, and any other method is a single point on those of r²SCAN+rVV10. A barrier is its top over the starting state, so it leaves out the larger climb from any lower structure on the way. Barriers have no measured values. The nearest checks against measurements follow, for r²SCAN+rVV10. The steepest slope of a uniform reversal's energy against its polarisation, on the route where it's least, against the coercive fields along c of (111) HfO2 films with Ce, Y or Zr: 7.7 times as large on 5 values (mark 50%). This missed our marks. Films switch by nuclei and moving walls."], "members": [{"member": "n = 0 (Zr32O64)", "r²SCAN+rVV10": 42.2, "r²SCAN": 40.8, "PBEsol": 41.5, "LDA": 39.0, "HSE06": 41.1, "RPA@r²SCAN": 45.6}, {"member": "n = 1 (Zr30Fe2O63)", "r²SCAN+rVV10": 34.3, "r²SCAN": 32.2, "PBEsol": 34.4, "LDA": 35.0, "HSE06": 31.5}, {"member": "n = 2 (Zr28Fe4O62)", "note": "No value, as the reversed state relaxed to a structure nearer to the tetragonal phase."}, {"member": "n = 3 (Zr26Fe6O61)", "note": "Its own record lists a doubt. In LDA, the reversed state of the route by the tetragonal structure distorted past our own limits for counting it as that phase, or changed its variant. On the route by the tetragonal structure, in r²SCAN+rVV10, r²SCAN and PBEsol, an atom ends on another site than its own, as when it fills a vacancy. That hop is part of the route's energies and of the charge that it moves. The free path reaches the same state as the route by the tetragonal structure over a lower top whose rows are also in step, so that band's barrier may be only an upper bound. The rest of the free path needn't be uniform, though. In images of the route by the tetragonal structure, the DFT code warned of lower_energy_magnetic_state.", "r²SCAN": 15.9, "PBEsol": 15.4, "HSE06": 17.1}]}, {"quantity": "the barrier to uniform reversal across the cation planes, in meV per formula unit", "methods_and_checks": ["DFT, from structures that the learned potential PET-MAD proposed. Each semilocal functional has its own relaxations, and any other method is a single point on those of r²SCAN+rVV10. A barrier is its top over the starting state, so it leaves out the larger climb from any lower structure on the way. Barriers have no measured values. The nearest checks against measurements follow, for r²SCAN+rVV10. The steepest slope of a uniform reversal's energy against its polarisation, on the route where it's least, against the coercive fields along c of (111) HfO2 films with Ce, Y or Zr: 7.7 times as large on 5 values (mark 50%). This missed our marks. Films switch by nuclei and moving walls."], "members": [{"member": "n = 0 (Zr32O64)", "r²SCAN+rVV10": 129.1, "r²SCAN": 142.4, "PBEsol": 134.8, "LDA": 130.7, "HSE06": 163.8, "RPA@r²SCAN": 144.0}, {"member": "n = 1 (Zr30Fe2O63)", "r²SCAN+rVV10": 116.1, "r²SCAN": 128.3, "PBEsol": 117.8, "LDA": 113.3, "HSE06": 148.6}, {"member": "n = 2 (Zr28Fe4O62)", "note": "Its own record lists a doubt. On the route across the cation planes, in r²SCAN+rVV10, r²SCAN, PBEsol and LDA, an atom ends on another site than its own, as when it fills a vacancy. That hop is part of the route's energies and of the charge that it moves. In images of the route across the cation planes, the DFT code warned of lower_energy_magnetic_state.", "r²SCAN+rVV10": 123.3, "r²SCAN": 134.1, "PBEsol": 117.6, "LDA": 115.0, "HSE06": 151.4}, {"member": "n = 3 (Zr26Fe6O61)", "note": "Its own record lists a doubt. On the route across the cation planes, in r²SCAN, an atom ends on another site than its own, as when it fills a vacancy. That hop is part of the route's energies and of the charge that it moves.", "r²SCAN+rVV10": 114.9, "r²SCAN": 130.2, "PBEsol": 115.5, "LDA": 112.7, "HSE06": 146.9}], "agreement": {"margin": 2.0, "all methods": {"on_each_member's_sign": {"agree": 4, "disagree": 0}, "on_each_pair's_order": {"agree": 4, "disagree": 0, "too_close_to_tell": 2}}, "r²SCAN against r²SCAN+rVV10": {"on_each_member's_sign": {"agree": 4, "disagree": 0}, "on_each_pair's_order": {"agree": 5, "disagree": 0, "too_close_to_tell": 1}, "mean_difference": 12.9, "mean_absolute_difference_as_percent_of_the_mean_size": 10.7, "mean_absolute_difference_in_changes_between_members_as_percent_of_their_mean_size": 29.3}, "PBEsol against r²SCAN+rVV10": {"on_each_member's_sign": {"agree": 4, "disagree": 0}, "on_each_pair's_order": {"agree": 4, "disagree": 0, "too_close_to_tell": 2}, "mean_difference": 0.575, "mean_absolute_difference_as_percent_of_the_mean_size": 2.8, "mean_absolute_difference_in_changes_between_members_as_percent_of_their_mean_size": 70.9}, "LDA against r²SCAN+rVV10": {"on_each_member's_sign": {"agree": 4, "disagree": 0}, "on_each_pair's_order": {"agree": 4, "disagree": 0, "too_close_to_tell": 2}, "mean_difference": -2.93, "mean_absolute_difference_as_percent_of_the_mean_size": 3.1, "mean_absolute_difference_in_changes_between_members_as_percent_of_their_mean_size": 60.8}, "HSE06 against r²SCAN+rVV10": {"on_each_member's_sign": {"agree": 4, "disagree": 0}, "on_each_pair's_order": {"agree": 5, "disagree": 0, "too_close_to_tell": 1}, "mean_difference": 31.8, "mean_absolute_difference_as_percent_of_the_mean_size": 26.3, "mean_absolute_difference_in_changes_between_members_as_percent_of_their_mean_size": 40.8}}}, {"quantity": "the barrier on the lowest free path found, in meV per formula unit", "methods_and_checks": ["DFT, from structures that the learned potential PET-MAD proposed. Each semilocal functional has its own relaxations, and any other method is a single point on those of r²SCAN+rVV10. A barrier is its top over the starting state, so it leaves out the larger climb from any lower structure on the way. On a free path the rows of atoms needn't reverse in step, so its barrier depends on the cell's size. The main method is r²SCAN+rVV10. The other methods have only the saddle that is highest in the main one. Barriers have no measured values. The nearest checks against measurements follow, for r²SCAN+rVV10. The steepest slope of a uniform reversal's energy against its polarisation, on the route where it's least, against the coercive fields along c of (111) HfO2 films with Ce, Y or Zr: 7.7 times as large on 5 values (mark 50%). This missed our marks. Films switch by nuclei and moving walls."], "members": [{"member": "n = 0 (Zr32O64)", "note": "Its rows are in step at its top.", "r²SCAN+rVV10": 42.2, "r²SCAN": 40.8, "PBEsol": 41.6, "LDA": 38.3, "HSE06": 40.9}, {"member": "n = 1 (Zr30Fe2O63)", "r²SCAN+rVV10": 28.7, "r²SCAN": 26.9, "PBEsol": 28.7, "LDA": 29.1, "HSE06": 25.5}, {"member": "n = 2 (Zr28Fe4O62)", "note": "No value, for a reason that its own record gives."}, {"member": "n = 3 (Zr26Fe6O61)", "note": "Its rows are in step at its top. Not every route had a reversed state to search towards. The free path began as the route by the tetragonal structure. Its own record lists a doubt. On the route by the tetragonal structure, in r²SCAN+rVV10, r²SCAN and PBEsol, an atom ends on another site than its own, as when it fills a vacancy. That hop is part of the route's energies and of the charge that it moves. In PET-MAD the free path passes through a structure 38 meV per formula unit below both polar states. The barrier that is given counts from the start, and the climb out of that structure is larger. On the free path HSE06 has only a point at the r²SCAN+rVV10 top, and is much lower there. Its own top may lie elsewhere on that path and be higher. r²SCAN+rVV10 found no saddle near the free path's top, which was only relaxed across PET-MAD's path, and wasn't relaxed in other functionals. The free path's top lies at -0.72 eV a cell in PET-MAD and 0.16 in r²SCAN+rVV10, where an atom has moved 0.18 Å from the path. So the search is a poor guide here, and it wasn't tested that this saddle still joins the two states.", "HSE06": 2.1}]}, {"quantity": "the polarisation that reverses by the tetragonal structure, in μC/cm²", "methods_and_checks": ["DFT, from structures that the learned potential PET-MAD proposed. Each semilocal functional has its own relaxations, and any other method is a single point on those of r²SCAN+rVV10. The nearest checks against measurements follow, for r²SCAN+rVV10. The polarisation by the tetragonal route, against spontaneous ones inferred from Y-doped HfO2 films: 12% off on 3 values (mark 20%). This met our marks. That polarisation, against √3 times the remanent one of (111) HfO2 films with Ce, Y or Zr: 2.1 times as large on 5 values (mark 20%); the changes are 46% off; 2 of 2 go the right way. This missed our marks. A remanent value counts only the part of a film that is polar and switches."], "members": [{"member": "n = 0 (Zr32O64)", "r²SCAN+rVV10": 53.7, "r²SCAN": 51.7, "PBEsol": 54.5, "LDA": 56.4}, {"member": "n = 1 (Zr30Fe2O63)", "r²SCAN+rVV10": 47.2, "r²SCAN": 44.9, "PBEsol": 48.5, "LDA": 50.2}, {"member": "n = 2 (Zr28Fe4O62)", "note": "No value, as the reversed state relaxed to a structure nearer to the tetragonal phase."}, {"member": "n = 3 (Zr26Fe6O61)", "note": "Its own record lists a doubt. In LDA, the reversed state of the route by the tetragonal structure distorted past our own limits for counting it as that phase, or changed its variant. On the route by the tetragonal structure, in r²SCAN+rVV10, r²SCAN and PBEsol, an atom ends on another site than its own, as when it fills a vacancy. That hop is part of the route's energies and of the charge that it moves. In images of the route by the tetragonal structure, the DFT code warned of lower_energy_magnetic_state.", "r²SCAN+rVV10": 36.7, "r²SCAN": 34.5, "PBEsol": 36.5}], "agreement": {"margin": 0.3, "all methods": {"on_each_member's_sign": {"agree": 3, "disagree": 0}, "on_each_pair's_order": {"agree": 3, "disagree": 0}}, "r²SCAN against r²SCAN+rVV10": {"on_each_member's_sign": {"agree": 3, "disagree": 0}, "on_each_pair's_order": {"agree": 3, "disagree": 0}, "mean_difference": -2.17, "mean_absolute_difference_as_percent_of_the_mean_size": 4.7, "mean_absolute_difference_in_changes_between_members_as_percent_of_their_mean_size": 1.8}, "PBEsol against r²SCAN+rVV10": {"on_each_member's_sign": {"agree": 3, "disagree": 0}, "on_each_pair's_order": {"agree": 3, "disagree": 0}, "mean_difference": 0.633, "mean_absolute_difference_as_percent_of_the_mean_size": 1.7, "mean_absolute_difference_in_changes_between_members_as_percent_of_their_mean_size": 8.8}, "LDA against r²SCAN+rVV10": {"on_each_member's_sign": {"agree": 2, "disagree": 0}, "on_each_pair's_order": {"agree": 1, "disagree": 0}, "mean_difference": 2.85, "mean_absolute_difference_as_percent_of_the_mean_size": 5.6, "mean_absolute_difference_in_changes_between_members_as_percent_of_their_mean_size": 4.6}}}, {"quantity": "the polarisation that reverses across the cation planes, in μC/cm²", "methods_and_checks": ["DFT, from structures that the learned potential PET-MAD proposed. Each semilocal functional has its own relaxations, and any other method is a single point on those of r²SCAN+rVV10. The nearest checks against measurements follow, for r²SCAN+rVV10. The polarisation by the tetragonal route, against spontaneous ones inferred from Y-doped HfO2 films: 12% off on 3 values (mark 20%). This met our marks. That polarisation, against √3 times the remanent one of (111) HfO2 films with Ce, Y or Zr: 2.1 times as large on 5 values (mark 20%); the changes are 46% off; 2 of 2 go the right way. This missed our marks. A remanent value counts only the part of a film that is polar and switches."], "members": [{"member": "n = 0 (Zr32O64)", "r²SCAN+rVV10": 66.5, "r²SCAN": 67.8, "PBEsol": 66.2, "LDA": 66.1}, {"member": "n = 1 (Zr30Fe2O63)", "r²SCAN+rVV10": 67.8, "r²SCAN": 69.2, "PBEsol": 67.3, "LDA": 67.3}, {"member": "n = 2 (Zr28Fe4O62)", "note": "Its own record lists a doubt. On the route across the cation planes, in r²SCAN+rVV10, r²SCAN, PBEsol and LDA, an atom ends on another site than its own, as when it fills a vacancy. That hop is part of the route's energies and of the charge that it moves. In images of the route across the cation planes, the DFT code warned of lower_energy_magnetic_state.", "r²SCAN+rVV10": 73.0, "r²SCAN": 74.3, "PBEsol": 72.4}, {"member": "n = 3 (Zr26Fe6O61)", "note": "Its own record lists a doubt. On the route across the cation planes, in r²SCAN, an atom ends on another site than its own, as when it fills a vacancy. That hop is part of the route's energies and of the charge that it moves.", "r²SCAN+rVV10": 73.2, "r²SCAN": 78.4, "PBEsol": 74.7}], "agreement": {"margin": 0.3, "all methods": {"on_each_member's_sign": {"agree": 4, "disagree": 0}, "on_each_pair's_order": {"agree": 5, "disagree": 0, "too_close_to_tell": 1}}, "r²SCAN against r²SCAN+rVV10": {"on_each_member's_sign": {"agree": 4, "disagree": 0}, "on_each_pair's_order": {"agree": 5, "disagree": 0, "too_close_to_tell": 1}, "mean_difference": 2.3, "mean_absolute_difference_as_percent_of_the_mean_size": 3.3, "mean_absolute_difference_in_changes_between_members_as_percent_of_their_mean_size": 46.6}, "PBEsol against r²SCAN+rVV10": {"on_each_member's_sign": {"agree": 4, "disagree": 0}, "on_each_pair's_order": {"agree": 5, "disagree": 0, "too_close_to_tell": 1}, "mean_difference": 0.025, "mean_absolute_difference_as_percent_of_the_mean_size": 1.0, "mean_absolute_difference_in_changes_between_members_as_percent_of_their_mean_size": 25.7}, "LDA against r²SCAN+rVV10": {"on_each_member's_sign": {"agree": 2, "disagree": 0}, "on_each_pair's_order": {"agree": 1, "disagree": 0}, "mean_difference": -0.45, "mean_absolute_difference_as_percent_of_the_mean_size": 0.7, "mean_absolute_difference_in_changes_between_members_as_percent_of_their_mean_size": 7.7}}}]}